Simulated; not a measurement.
{"material": "amorphous Si₃N₄", "defect": "interstitial Au", "method": "These results are calculated by density functional theory, in the hybrid HSE06 unless a key names another functional. The film is modelled by 6 periodic cells, with no surface, which were chosen from 32 for a low energy, a wide gap and few dangling bonds. First learned NEP potentials quenched them from the melt at about 20 K/ps and a chosen density, with springs against gas molecules, and the learned PET-MAD-S 1.6 annealed those. r²SCAN then aged each by keeping whichever of over 100 local disturbances lowered it, and r²SCAN+rVV10 relaxed it to zero stress. Plain r²SCAN then relaxed its atoms once more. Each site is a random hollow of a cell. The film only relaxes about the defect, and isn't melted or annealed with it, so an impurity that was there during growth may be bonded otherwise. The search can move the defect by a bond or more, and to another place at each charge. Our plane-wave PAW DFT code relaxed each charge at fixed volume and spin, first in r²SCAN (500 eV) from distorted starts and from the neighbouring charges' structures, and then in HSE06 (450 eV) from the best of those, and at some sites also from the bond that two holes make in the cell with nothing added, at Γ. Spin–orbit coupling and zero-point motion are left out. Charged cells have Kumagai and Oba's correction, and vertical levels that of Gake et al., both in our own code, with the film's dielectric constants from perturbation theory in r²SCAN, at Γ in one to three of its cells. A carrier that is trapped away from the defect gets a point charge of its own, even in a neutral cell. Where such a neutral has one pair and no spin, the defect's point charge is shifted by the dipole of the ions' moves. With a distant carrier the correction is rough, and can be off by more than the error stated below.", "known_error": "In our tests, mostly on vacancies, H and main-group guests in oxides and nitrides, a site's thermodynamic level in HSE06 moved by 0.05 eV in VASP at the same structures (root mean square), by 0.2 in a cell four times as large, and by 0.2 with 60% more starts, which moved a mean of six sites by 0.1. Most hardly moved, and a few by 1 eV or more. Those starts moved HSE06's vertical levels by 0.4 eV, and formation energies in both HSE06 and r²SCAN by 0.2, apart from two sites in Si₃N₄. Where we compared them, HSE06's gaps of such cells lay from about 1.5 eV under measured ones (SiO₂ and AlN) to about 1 over (Nb₂O₅), so whether a level near an edge is in a real film's gap isn't settled.", "check_against_measurements": "We found no measured level of an identified defect in an amorphous nitride. In HSE06, eleven vertical levels in amorphous oxides were 0.9 eV from measured absorption, photoemission and detrapping energies (root mean square), which misses our bar of 0.6, though an absorption also has the attraction that these leave out. The error in a change was 1.2 eV, against 2.1 for predicting none. HSE06's thermodynamic levels in two silicate glasses failed against redox potentials in melts: under 80% of pairs were in order, and changes were worse than predicting none. A melt compensates each charge and these cells don't, and the errors follow the defect's charge, by about 1 eV for each unit.", "definitions": "A level is the Fermi level at which two relaxed charges are equal in energy, whatever barrier lies between them. A vertical level keeps the atoms of its first charge, and has no attraction between electron and hole. Each method's edges are its own highest filled and lowest empty levels of the same cell with nothing added. They can be tail states, and they and the film's own traps can lie on the miscoordinated atoms that a fast quench leaves. U is the level at which a charge gains an electron less that at which it loses one. It is given only at sites where every carrier is on or beside the defect, and the spin on the Au changes in both steps with no bond between anions made or broken, so its mean needn't be the difference of the mean levels. A carrier counts as spread if under about half of it lies in a sphere of 15 atoms' volume. So small a cell can't hold a shallow, hydrogen-like state. A state with no unpaired electron is spin-restricted. Each method has its own state of each charge, which is the lowest that it found before any correction, except that one with a spread carrier has to be 0.7 eV lower to count, and one with a carrier trapped elsewhere 0.5 eV. Charges that weren't tried can be lower, as the film itself can trap further carriers. A bond is any contact within 0.45 Å of the covalent radii's sum that no third atom bridges at over 80°. But two cations, or two anions, that have two N or O neighbours in common count as bonded only if they share a filled orbital near the gap. Formation energies have the Fermi level at the method's own valence edge, and exchange atoms with fcc Au. They leave out what the glass itself gained, where undoing the defect shows a gain. If the Au held all the change, its formal valence would be the charge. An atom's spin or share is that in its Voronoi cell. Where a state lists contacts between the film's cations, two that have an N or O neighbour in common appear only if they share a filled orbital near the gap. A real bond can be missing from that list.", "charges_tried": ["+3", "+2", "+1", "0", "−1"], "site": "3 of 6", "place_angstrom": [3.78, 4.46, 8.42], "the_host_cells_atoms_by_number_of_bonds_in_r2scan": {"N": {"2": 2, "3": 58, "4": 4}, "Si": {"4": 46, "5": 2}}, "structure_before_relaxing_made_from_the_r2scan_host": {"lattice_angstrom": [[10.363, -0.041, -0.136], [-0.044, 10.863, -0.003], [-0.137, -0.004, 10.615]], "positions_angstrom": {"N1": [3.04, 2.51, 8.43], "N2": [-0.09, 9.05, 1.24], "N3": [1.96, 9.87, 6.26], "N4": [-0.07, 11.38, 4.75], "N5": [0.28, 3.41, 8.57], "N6": [6.81, 1.57, 6.49], "N7": [0.49, 6.35, 8.91], "N8": [5.92, 7.85, 3.99], "N9": [4.31, 0.57, 6.84], "N10": [3.05, 3.86, 4.14], "N11": [4.93, 1.54, 4.39], "N12": [10.06, 4.34, 0.41], "N13": [9.51, 6.53, 1.94], "N14": [2.11, 1.58, 4.83], "N15": [7.26, 5.48, 0.38], "N16": [8.99, 7.84, 4.51], "N17": [4.69, 0.67, 9.92], "N18": [4.78, 9.0, 10.05], "N19": [0.64, 0.8, 7.42], "N20": [9.69, 5.72, 6.24], "N21": [2.15, 7.24, 5.91], "N22": [6.83, 2.34, 9.8], "N23": [4.6, 6.34, 0.4], "N24": [0.63, 3.12, 2.92], "N25": [9.13, 1.8, 0.97], "N26": [2.05, 4.66, 6.71], "N27": [8.69, 7.51, 9.84], "N28": [7.23, 5.23, 6.66], "N29": [8.1, 3.93, 2.38], "N30": [4.66, 8.51, 6.81], "N31": [4.69, 3.41, 6.43], "N32": [3.4, 6.92, 8.5], "N33": [0.88, 5.75, 4.14], "N34": [4.54, 5.79, 5.53], "N35": [4.69, 3.61, 0.44], "N36": [1.81, 2.39, 0.62], "N37": [10.05, 8.76, 7.19], "N38": [7.55, 8.2, 1.79], "N39": [2.55, 10.18, 0.77], "N40": [6.65, 3.65, 4.76], "N41": [8.69, -0.62, 2.88], "N42": [6.31, 1.79, 1.8], "N43": [3.6, 1.41, 2.37], "N44": [8.1, 1.71, 3.92], "N45": [7.56, 7.81, 6.54], "N46": [8.73, 0.95, 8.56], "N47": [0.87, 8.62, 3.64], "N48": [9.04, 2.95, 6.47], "N49": [3.75, 7.38, 2.89], "N50": [0.96, 0.48, 2.42], "N51": [7.62, 5.99, 4.08], "N52": [3.59, 9.48, 4.52], "N53": [2.67, 10.45, 8.66], "N54": [5.63, 10.14, 2.57], "N55": [8.56, 5.0, 8.76], "N56": [6.17, 7.05, 8.76], "N57": [2.23, 7.42, 0.35], "N58": [7.39, 10.55, 0.2], "N59": [5.56, 5.2, 2.7], "N60": [2.22, 4.71, 9.71], "N61": [8.18, 10.38, 5.86], "N62": [0.71, 9.08, 9.41], "N63": [2.53, 4.99, 1.76], "N64": [6.62, 9.94, 8.14], "Si65": [9.86, 1.98, 7.73], "Si66": [3.51, 10.14, 10.1], "Si67": [7.54, 6.21, 9.46], "Si68": [3.42, 2.16, 3.93], "Si69": [7.61, 0.29, 7.33], "Si70": [-0.07, 7.1, 3.56], "Si71": [3.61, 1.02, 8.36], "Si72": [1.25, 0.56, 5.87], "Si73": [4.93, 6.43, 3.76], "Si74": [6.28, 8.32, 7.52], "Si75": [5.98, 10.22, 9.72], "Si76": [1.0, 5.84, 5.91], "Si77": [5.22, 0.94, 2.8], "Si78": [3.81, 9.92, 6.21], "Si79": [7.52, 7.58, 3.44], "Si80": [2.05, 8.69, 4.9], "Si81": [8.7, 0.21, 4.36], "Si82": [7.75, 2.52, 5.39], "Si83": [1.98, 3.71, 8.28], "Si84": [2.07, 6.41, 9.5], "Si85": [8.74, 4.54, 7.14], "Si86": [10.15, 4.77, 9.37], "Si87": [2.92, 3.82, 0.46], "Si88": [9.01, 7.86, 0.9], "Si89": [2.27, 0.89, 1.43], "Si90": [0.0, 9.91, 2.71], "Si91": [6.99, 4.6, 3.44], "Si92": [5.61, 5.08, 0.93], "Si93": [0.8, 1.6, 3.7], "Si94": [5.21, 1.77, 6.05], "Si95": [1.71, 4.5, 3.22], "Si96": [7.26, 9.9, 1.81], "Si97": [1.07, 9.98, 7.97], "Si98": [3.63, 7.11, 6.8], "Si99": [0.2, 2.86, 1.2], "Si100": [5.88, 4.57, 6.0], "Si101": [3.42, 4.32, 5.73], "Si102": [7.94, 2.22, 2.23], "Si103": [5.66, 2.2, 0.15], "Si104": [3.22, 6.58, 1.46], "Si105": [8.75, 5.05, 1.27], "Si106": [8.83, 8.81, 6.04], "Si107": [4.71, 7.31, 9.63], "Si108": [1.38, 8.93, 0.37], "Si109": [10.0, 7.84, 8.69], "Si110": [8.15, 6.4, 5.68], "Si111": [8.03, 1.26, 10.16], "Si112": [4.7, 8.87, 3.36], "Au113": [3.78, 4.46, 8.42]}}, "gap_in_hse06_ev": 4.19, "gap_in_r2scan_ev": 3.3, "levels": [{"charges": "+3/+2", "above_valence_edge_in_hse06_ev": -0.05, "below_conduction_edge_in_hse06_ev": 4.23, "above_valence_edge_in_r2scan_ev": -1.4, "notes_on_hse06": ["Here it lies below the valence edge, so charge +3 is at best metastable.", "Here a carrier lies mainly on the film's atoms beyond the defect's first neighbours at charge +3, in a trap that the film has anyway or that the defect made."]}, {"charges": "+2/+1", "above_valence_edge_in_hse06_ev": -0.18, "below_conduction_edge_in_hse06_ev": 4.36, "above_valence_edge_in_r2scan_ev": -0.61, "notes_on_hse06": ["Here it lies below the valence edge, so charge +2 is at best metastable."]}, {"charges": "+1/0", "above_valence_edge_in_hse06_ev": 2.59, "below_conduction_edge_in_hse06_ev": 1.59, "above_valence_edge_in_r2scan_ev": 1.81}, {"charges": "0/−1", "above_valence_edge_in_hse06_ev": 2.23, "below_conduction_edge_in_hse06_ev": 1.95, "above_valence_edge_in_r2scan_ev": 1.57}, {"charges": "+3/+1", "above_valence_edge_in_hse06_ev": -0.11, "below_conduction_edge_in_hse06_ev": 4.3, "above_valence_edge_in_r2scan_ev": -1.0, "notes_on_hse06": ["Here it lies below the valence edge, so charge +3 is at best metastable.", "Here a carrier lies mainly on the film's atoms beyond the defect's first neighbours at charge +3, in a trap that the film has anyway or that the defect made."]}, {"charges": "+1/−1", "above_valence_edge_in_hse06_ev": 2.41, "below_conduction_edge_in_hse06_ev": 1.77, "above_valence_edge_in_r2scan_ev": 1.69}], "vertical_levels": [{"from_charge": "+2", "to_charge": "+1", "above_valence_edge_in_hse06_ev": 0.44, "below_conduction_edge_in_hse06_ev": 3.75}, {"from_charge": "0", "to_charge": "+1", "above_valence_edge_in_hse06_ev": 0.97, "below_conduction_edge_in_hse06_ev": 3.21}, {"from_charge": "0", "to_charge": "−1", "above_valence_edge_in_hse06_ev": 3.14, "below_conduction_edge_in_hse06_ev": 1.04}, {"from_charge": "−1", "to_charge": "0", "above_valence_edge_in_hse06_ev": 1.42, "below_conduction_edge_in_hse06_ev": 2.77}], "u_by_charge_in_hse06_ev": {"+1": 2.77, "0": -0.36}, "states_in_hse06": [{"charge": "+3", "unpaired_electrons": 0, "carriers": "some trapped elsewhere in the film", "formation_energy_in_r2scan_ev": 2.33, "correction_included_in_hse06_ev": 2.85, "bonds_of_the_added_Au": "N at 2.03, N at 2.15 Å", "new_bonds_between_anions": ["N28–N55 at 1.47 Å"], "trapped_pairs": [{"what": "two holes, in a new bond", "mainly_on": [{"atom": "N28", "from_the_added_atom_angstrom": 3.0, "bonds": "N at 1.47, Si at 1.72, Si at 1.84, Si at 1.99 Å"}, {"atom": "N55", "from_the_added_atom_angstrom": 3.0, "bonds": "N at 1.47, Si at 1.76, Si at 1.76 Å"}]}], "other_minima": [{"uncorrected_energy_over_this_in_hse06_ev": 0.58, "unpaired_electrons": 2}, {"uncorrected_energy_over_this_in_hse06_ev": 0.83, "unpaired_electrons": 0, "carriers": "on or beside the defect"}, {"uncorrected_energy_over_this_in_hse06_ev": 1.12, "unpaired_electrons": 0, "carriers": "on or beside the defect"}], "unpaired_electrons_tried_in_either_method": [0, 2], "starts": {"HSE06": 4, "r²SCAN": 16}, "largest_force_ev_per_angstrom": 0.027, "relaxed_positions_of_atoms_that_moved_over_0.15_angstrom": {"N5": [0.15, 3.6, 8.4], "N20": [9.85, 5.71, 6.23], "N22": [6.8, 2.41, 9.95], "N28": [7.45, 5.18, 6.82], "N55": [8.02, 5.15, 8.18], "Si76": [1.12, 5.89, 5.83], "Si85": [9.25, 4.4, 7.16], "Si86": [10.65, 4.75, 9.57], "Si100": [6.0, 4.6, 6.11], "Si103": [5.58, 2.15, 0.27], "Si110": [8.3, 6.4, 5.72], "Au113": [5.78, 3.17, 8.36]}}, {"charge": "+2", "unpaired_electrons": 1, "carriers": "on or beside the defect", "formation_energy_in_r2scan_ev": 0.93, "correction_included_in_hse06_ev": 1.55, "bonds_of_the_added_Au": "N at 2.04, N at 2.13 Å", "atoms_with_most_spin": [{"atom": "N1", "spin": 0.52, "from_the_added_atom_angstrom": 2.6, "bonds": "Si at 1.65, Si at 1.68 Å"}, {"atom": "Au113", "spin": 0.23}], "other_minima": [{"uncorrected_energy_over_this_in_hse06_ev": 0.2, "unpaired_electrons": 1}, {"uncorrected_energy_over_this_in_hse06_ev": 1.71, "unpaired_electrons": 1, "carriers": "some trapped elsewhere in the film"}], "unpaired_electrons_tried_in_either_method": [1], "starts": {"HSE06": 3, "r²SCAN": 11}, "largest_force_ev_per_angstrom": 0.022, "relaxed_positions_of_atoms_that_moved_over_0.15_angstrom": {"N22": [6.75, 2.41, 9.93], "Si103": [5.58, 2.15, 0.31], "Au113": [5.65, 3.11, 8.36]}}, {"charge": "+1", "unpaired_electrons": 0, "carriers": "on or beside the defect", "lowest_of_the_charges_tried_at_fermi_levels": "below 2.41 eV", "formation_energy_in_r2scan_ev": 0.32, "correction_included_in_hse06_ev": 0.57, "bonds_of_the_added_Au": "N at 2.04, N at 2.19 Å", "unpaired_electrons_tried_in_either_method": [0, 2], "starts": {"HSE06": 1, "r²SCAN": 11}, "largest_force_ev_per_angstrom": 0.013, "relaxed_positions_of_atoms_that_moved_over_0.15_angstrom": {"N22": [6.8, 2.42, 9.96], "Si103": [5.59, 2.16, 0.28], "Au113": [5.78, 3.19, 8.36]}}, {"charge": "0", "unpaired_electrons": 1, "carriers": "on or beside the defect", "formation_energy_in_r2scan_ev": 2.13, "bonds_of_the_added_Au": "N at 2.14, Si at 2.40 Å", "atoms_with_most_spin": [{"atom": "Au113", "spin": 0.33}, {"atom": "Si100", "spin": 0.17, "from_the_added_atom_angstrom": 2.4, "bonds": "N at 1.68, N at 1.78, N at 1.81, N at 1.95, Au at 2.40 Å"}, {"atom": "N31", "spin": 0.17, "from_the_added_atom_angstrom": 2.6, "bonds": "Si at 1.67, Si at 1.72, Si at 1.81 Å"}], "unpaired_electrons_tried_in_either_method": [1], "starts": {"HSE06": 1, "r²SCAN": 14}, "largest_force_ev_per_angstrom": 0.019, "relaxed_positions_of_atoms_that_moved_over_0.15_angstrom": {"N28": [7.33, 5.33, 6.56], "N31": [4.57, 3.29, 6.29], "Si100": [5.88, 4.53, 6.23], "Au113": [5.95, 3.67, 8.47]}}, {"charge": "−1", "unpaired_electrons": 0, "carriers": "on or beside the defect", "lowest_of_the_charges_tried_at_fermi_levels": "above 2.41 eV", "formation_energy_in_r2scan_ev": 3.71, "correction_included_in_hse06_ev": -0.16, "bonds_of_the_added_Au": "N at 2.16, Si at 2.28 Å", "unpaired_electrons_tried_in_either_method": [0], "starts": {"HSE06": 1, "r²SCAN": 22}, "largest_force_ev_per_angstrom": 0.036, "relaxed_positions_of_atoms_that_moved_over_0.15_angstrom": {"N22": [6.81, 2.36, 9.98], "N28": [7.35, 5.37, 6.52], "N31": [4.5, 3.22, 6.19], "N40": [6.61, 3.7, 4.9], "Si100": [5.87, 4.51, 6.4], "Si103": [5.6, 2.13, 0.27], "Au113": [6.0, 3.76, 8.55]}}]}